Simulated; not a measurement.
{"formula": "Rb4AcU3Te8", "space_group": "R-3m", "property": "orbital make-up of the electronic states", "method": {"name": "r²SCAN+rVV10, with Löwdin's projections of the states", "program": "our DFT code", "known_error": "In our tests on 61 crystals, our DFT code and VASP agreed within 0.05 eV on a centre and 1 point on a share nine times in ten, but another choice of orbitals often changes a share by 10 to 60% of itself, and typically moves a centre by 0.1 eV, or by 0.3 for an early metal's d and 0.7 for a metal's p."}, "notes": ["Our DFT code projects the states on free atoms' orbitals, made orthogonal by Löwdin's method, and our own script averages over energy, so counts and shares are approximate.", "A shell's centre is the mean energy of the middle 80% of its filled states, over all its element's atoms, and its marks are the means around their 10% and 90% points. Its count includes its share of the bonds, so a formally empty shell has one too.", "Energies are from the valence-band top, and states are counted down to −12 eV, or −17 for Rb 4p, Ac 6d, U 6d, Te 5s and Te 5p. A shell may have gaps between its marks, so its centre is a mean and needn't be a level. Weight in a distant band can pull a mark far out, and the centre too.", "In reality the 5f states of U are much changed by spin–orbit coupling and by correlation, which are left out, so their figures are only a rough guide.", "The shares of the highest filled and the lowest empty state are means over any states that are degenerate with them. Those within 0.3 eV can differ, since a flatter band nearby can outweigh that state.", "The rest of the states lies in shells that aren't named, such as most elements' outer s, or in no orbital, as between the atoms. Most metals' empty p shells aren't projected on, so their neighbours' counts and shares take in part of that weight.", "The d shells of Ac and U are wide enough to take in part of the neighbours' states, so their weight in the filled states can be too high.", "The f shell of Ac is empty in the free atom, so its count is mixed in from other states, and its weight in the filled states depends much on the projection.", "These states are calculated without spin–orbit coupling, which would split Rb 4p and Te 5p, and could mix or swap the make-up of the band edges.", "The remaining notes are on the crystal's structure and ground state.", "A partly filled 5f shell has several states in r²SCAN, and a calculation can end in one that is up to 0.1 eV per atom above the lowest, with another gap and another ranking of the magnetic orders.", "The ground state's moments on uranium are the spins alone, without the orbital moments that spin–orbit coupling brings. The real moments on uranium, and their order, may be quite different, or they may vanish.", "With spin–orbit coupling a gap in r²SCAN+rVV10 is usually too narrow, so it needn't be nearer the real one than the gap without.", "r²SCAN+rVV10 can choose the wrong magnetic order, or give one to a crystal that really has none."], "caution": "The crystal's structure or ground state is in some doubt; see the notes after the results.", "values": {"filled_shells": {"Rb 4p": {"electrons_per_atom": 6.0, "centre_eV": -12.21, "lower_mark_eV": -12.4, "upper_mark_eV": -11.8}, "Ac 6d": {"electrons_per_atom": 1.9, "centre_eV": null, "lower_mark_eV": null, "upper_mark_eV": -2.3}, "Ac 5f": {"electrons_per_atom": 0.4, "centre_eV": -3.27, "lower_mark_eV": -10.4, "upper_mark_eV": -1.8}, "U 6d": {"electrons_per_atom": 1.9, "centre_eV": null, "lower_mark_eV": null, "upper_mark_eV": -2.3}, "U 5f": {"electrons_per_atom": 3.2, "centre_eV": -0.24, "lower_mark_eV": -1.4, "upper_mark_eV": -0.1}, "Te 5s": {"electrons_per_atom": 1.7, "centre_eV": -11.04, "lower_mark_eV": -11.8, "upper_mark_eV": -10.8}, "Te 5p": {"electrons_per_atom": 4.7, "centre_eV": -2.69, "lower_mark_eV": -3.7, "upper_mark_eV": -1.9}}, "shares_within_0.3_eV_of_the_valence_band_top_percent": {"U 5f": 95, "Te 5p": 3, "U 6d": 1, "the rest": 1}, "shares_within_0.3_eV_of_the_conduction_band_bottom_percent": {"U 6d": 57, "Ac 6d": 14, "Te 5p": 8, "U 5f": 6, "the rest": 14}, "shares_of_the_highest_filled_state_percent": {"U 5f": 90, "Te 5p": 10}, "shares_of_the_lowest_empty_state_percent": {"U 6d": 64, "Ac 6d": 14, "Te 5p": 7, "the rest": 15}, "other_spins_edge_below_the_valence_band_top_eV": 1.55, "other_spins_edge_above_the_conduction_band_bottom_eV": 0.35, "top_and_bottom_have_opposite_spins": false}, "structure": {"cell": {"a": 9.373, "c": 25.325}, "sites": [["Rb", "3a", 0, 0, 0], ["Rb", "9e", 0.5, 0, 0], ["Ac", "3b", 0, 0, 0.5], ["U", "9d", 0.5, 0, 0.5], ["Te", "6c", 0, 0, 0.2353], ["Te", "18h", 0.1617, 0.8383, 0.0963]], "relaxed_in": "r²SCAN+rVV10", "starting_structure": "a calculated one from the Alexandria database"}, "ground_state": {"method": "r²SCAN+rVV10", "program": "our DFT code", "energy_above_hull_meV_per_atom": 5, "magnetic_order": "ferromagnetic", "kind_of_order_is_decided_in_this_method": false}, "notes_on_the_results": {"notes": ["Part of Ac 6d lies far down, among the s bands, which pull its lower mark down to −11.1 eV, and can pull its centre too, which comes out at −3.83 eV, so neither is given as a value.", "Part of U 6d lies far down, among the s bands, which pull its lower mark down to −10.9 eV, and can pull its centre too, which comes out at −3.76 eV, so neither is given as a value.", "The highest energy at which Rb 4p holds most of the states is −11.99 eV, and the next band begins 0.25 eV above that.", "The remaining notes are on the crystal's structure and ground state.", "The magnetic order is undecided, since the lowest states are too close to rank with confidence.", "The gap depends on the order: in r²SCAN+rVV10 and on the same k-points, another state, with opposed spins and no net moment, has a gap that is 0.10 eV wider.", "The magnetic order is in doubt, since the runs that ranked the orders may have filled the orbitals differently.", "In r²SCAN+rVV10, a gap as narrow as this crystal's is often half the real one, or less."]}, "run_times": {"this_property": ["Our DFT code, r²SCAN+rVV10 single point with density of states (16 atoms, 4×4×4 k-mesh, 7×7×7 k-mesh for the density of states, spin-polarised): 20 min on 16 vCPUs (Intel Xeon)."]}}